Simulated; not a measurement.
{"formula": "YGaO3", "space_group": "Pnma", "property": "point defect", "of": {"defect": "interstitial O"}, "method": {"name": "HSE06 supercell at one k-point, with the atoms held where r²SCAN left them after a search in PBEsol, and corrected for its size", "program": "VASP 6.6.1, with our DFT code for the band gap and the permittivities, and pydefect 0.10.1 for the correction", "known_error": "This sort of defect wasn't checked systematically, but donors' levels deeper than 0.1 eV were 0.3 eV from measured ones on average, and anion vacancies' 0.5 eV."}, "notes": ["Charges from +2 to −2 were calculated, in a supercell of 80 atoms whose images lie 10.5 Å apart. There, at one mean-value k-point, away from Γ, VASP relaxed 16 defect structures with PBEsol, and then, with r²SCAN, the best at each charge that the defect held. A relaxation stops, often at its first step in the second functional, once it is predicted to gain under 4 meV more in the first or 8 meV in the second, and that gain is counted. One that runs out of steps may have up to 50 meV left. The size correction (after Kumagai and Oba) uses a static permittivity of 17.5 to 19.9 by axis.", "Each charge's spin was chosen in PBEsol, at a k-point that splits degenerate levels, so a higher one may be the true one. Only its likeliest places were calculated, so a lower one may have been missed. Only the nearest neighbours are listed, so longer bonds may be left out.", "The remaining notes are on the crystal's structure and ground state.", "The gap in r²SCAN is typically 20 to 30% too narrow, by our tests."], "caution": "Some of these results are doubtful; see the notes after them.", "structure": {"cell": {"a": 5.536, "b": 7.545, "c": 5.256}, "sites": [["Y", "4c", 0.0671, 0.25, 0.4821], ["Ga", "4a", 0, 0, 0], ["O", "4c", 0.4651, 0.25, 0.6057], ["O", "8d", 0.197, 0.5543, 0.6952]], "relaxed_in": "r²SCAN", "starting_structure": "a calculated one from the Materials Cloud three-dimensional crystals database, as copied in the data set Massive Atomic Diversity"}, "values": {"host_band_gap_eV": 5.82, "stable_charges": [1, 0, -2], "transition_levels": [{"charges": "+1/0", "above_valence_band_eV": 0.89, "below_conduction_band_eV": 4.92}, {"charges": "0/-2", "above_valence_band_eV": 3.54, "below_conduction_band_eV": 2.28}]}, "ground_state": {"method": "r²SCAN", "program": "our DFT code", "energy_above_hull_meV_per_atom": 31, "magnetic_order": "none"}, "notes_on_the_results": {"notes": ["VASP then ran HSE06 on five of the defect's structures and on the perfect cell, with the atoms held. Those are the states that were stable in r²SCAN or might become so, and the hybrid hasn't tested any other charge. The valence-band top is the perfect cell's highest level, moved by r²SCAN's step from its k-point to the true top, and the gap of 5.8 eV is HSE06's by our DFT code.", "As the Fermi level rises through the gap, the defect's charge goes from +1 to 0, then −2. (+1/0) lies 0.89 eV above the valence-band top and 4.92 eV below the conduction-band bottom. (0/−2) lies 3.54 eV above the valence-band top and 2.28 eV below the conduction-band bottom. It takes more than one electron at once (negative U), and there the charge −1 lies 0.40 eV higher.", "Counting from the valence-band top, the study from r²SCAN's energies, in the same gap, has (+2/+1) at 0.45 eV; (+1/0) at 1.19 eV; (0/−2) at 3.49 eV.", "At a charge of −2, it has 2 Ga at 1.96 to 1.99 Å, 2 Y at 2.11 to 2.19 Å and 3 O at 2.26 Å, and 2 O atoms have moved 0.6 to 0.7 Å away from it. At a charge of 0, it has 1 O at 1.44 Å, and one O atom has moved 0.8 Å away from it. At a charge of +1, with one unpaired electron and 50% of the atoms' spin on one O, it has 1 O at 1.40 Å.", "At a charge of +1, HSE06 leaves a force of 1.5 eV/Å, net of any in the perfect cell, on an atom, so that state might gain up to some tenths of an eV by relaxing.", "HSE06 often makes so wide a gap too narrow, by a few tenths of an eV or, in the widest, by over 2 eV, so levels may lie further from one edge or both than is given, and one just inside the true gap may be missed."]}, "run_times": {"this_property": ["Our DFT code, r²SCAN single point (20 atoms, 54 k-points): 10 s on 4 vCPUs (AMD EPYC).", "Our DFT code, HSE06 single point with band energies (20 atoms, 24 k-points, bands at 2 k-points): 43 s on 16 vCPUs (AMD EPYC).", "Our DFT code, r²SCAN single point with band energies (20 atoms, 96 k-points, bands at 4 k-points): 16 s on 4 vCPUs (AMD EPYC).", "Our DFT code, r²SCAN DFPT Γ-point phonons, permittivity and Born charges with their ground state (20 atoms, 54 k-points, further k-points of its own for the field's response): 30 s on 16 vCPUs (AMD EPYC).", "pydefect, finite-size charge corrections, 19 runs: 2 to 3 s each on 4 vCPUs, summing to 50 s.", "Its runs, timed or not, include those on the perfect crystal, and the semilocal search for the defect's structures."]}}